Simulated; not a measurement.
{"formula": "EuIr4B4", "space_group": "P4_2/n", "property": "altermagnetism and spin splitting", "method": {"name": "r²SCAN", "program": "dft", "known_error": "Its classing of a given order agreed with a second analysis for all 137 antiferromagnets in our tests, so it is as sure as the calculated order and structure."}, "notes": ["The values leave out spin–orbit coupling.", "The remaining notes are on the crystal's structure and ground state.", "r²SCAN puts Eu's filled 4f levels too high, which narrows the gap of a compound of divalent Eu or closes it, and its volume can be 5% too small. It also binds trivalent Eu too weakly, by about 0.6 eV for each Eu atom beyond its usual error, in our test against measurement.", "r²SCAN can choose the wrong magnetic order in a metal."], "caution": "The crystal's structure or ground state is in some doubt; see the notes after the results.", "structure": {"origin_choice": 2, "cell": {"a": 7.662, "c": 3.953}, "sites": [["Eu", "2a", 0.25, 0.25, 0.25], ["Ir", "8g", 0.0933, 0.6397, 0.1432], ["B", "8g", 0.0281, 0.9073, 0.143]], "relaxed_in": "r²SCAN", "starting_structure": "a measured one from the Crystallography Open Database"}, "values": {"is_altermagnet": false, "largest_spin_moment_within_a_sphere_μB": 6.62}, "ground_state": {"method": "r²SCAN", "program": "dft", "energy_above_hull_meV_per_atom": 0, "magnetic_order": "antiferromagnetic", "kind_of_order_is_decided_in_this_method": false}, "notes_on_the_results": {"notes": ["In the calculated order, spins are parallel out to 3.95 Å, and opposed in half of the Eu–Eu pairs at 5.77 Å and in all at 7.66 Å. The real crystal's pattern can be another.", "It isn't an altermagnet, since a translation takes one spin's atoms to the other's, which makes the two spins' bands the same at every k-point. None of the orders that were searched is one.", "The remaining notes are on the crystal's structure and ground state.", "The magnetic order is undecided, since the lowest states are too close to rank with confidence."]}}